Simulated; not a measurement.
{"title": "On fluorinated bixbyite In₂O₃(111), with 3.4 F per nm², GaCl₃ hands one Cl to one In atom, and leaves with one of the surface's halogen atoms", "sort": "barrier of a ligand exchange", "process": "A model of a step in thermal atomic layer etching. Materials and reagents are varied systematically, so this pair needn't be a known or workable etch.", "equation": "F* + GaCl₃ → Cl* + GaFCl₂", "notation": "A star marks what is bound to the surface. Each gas is the one written molecule, though some would condense or form dimers, as those of Al and Ga do strongly.", "surface": "fluorinated bixbyite In₂O₃(111), with 3.4 F per nm². The reacting atom is one of the top In atoms, chosen for its bonds to F. It starts with 3 O and 3 F as neighbours, of which no F is terminal. Only paths that hand the ligand to that atom were searched.", "series": [{"series": "On fluorides and fluorinated surfaces, GaCl₃ hands one Cl to a metal atom, and leaves with one of the surface's halogen atoms", "what_changes": "the surface", "here": "fluorinated bixbyite In₂O₃(111), with 3.4 F per nm²"}, {"series": "On fluorinated bixbyite In₂O₃(111), with 3.4 F per nm², a reagent hands one Cl to one In atom, and leaves with one of the surface's halogen atoms", "what_changes": "the reagent", "here": "GaCl₃"}, {"series": "On fluorinated bixbyite In₂O₃(111), with 3.4 F per nm², MCl₃ hands one Cl to one In atom, and leaves with one of the surface's halogen atoms", "what_changes": "the central atom M", "here": "Ga"}, {"series": "On fluorinated bixbyite In₂O₃(111), with 3.4 F per nm², GaL₃ hands one L to one In atom, and leaves with one of the surface's halogen atoms", "what_changes": "the ligand L", "here": "Cl"}], "method": {"slab": "The slab was cut from the bulk crystal, with 3 trilayers, of which the lowest is held. Some of the top layer's O were each exchanged for two F, at places that were sought with the learned potential PET-MAD and ranked in r²SCAN+rVV10. Its back has the same ending, which is held too. For this record DFT relaxed all but the 43 held atoms of the slab's 126 (In₄₈O₆₆F₁₂), in a periodic cell of 14.32 by 14.32 Å at 120° (1.78 nm²) that is 25 Å high.", "dft": "Plane-wave PAW DFT, with a cutoff of 570 eV (around which the plane waves fade out), a 2×2 mesh of k-points shifted from Γ by 0.5 and 0.5 of a step, Gaussian smearing of 0.02 eV and a dipole correction. Each gas is one molecule in a box, at the same cutoff. Structures were converged on r²SCAN+rVV10's own forces, to 0.03 eV/Å unless a doubt says otherwise, by our optimiser, in which a learned potential only chooses the next point. Each energy is then a single point with a search for lower electronic states, magnetic ones included. The values in HSE06-D3(BJ), rev-vdW-DF2, RPBE and ωB97M-V are such single points on r²SCAN+rVV10's structures, and not those methods' own minima or saddles. RPBE has no dispersion term, so can put a state that dispersion binds, as it does a large adsorbed molecule, far too high.", "search": "Paths were searched with the potential PET-MAD (PET-MAD-S 1.6, learned from r²SCAN without spin), with D3(BJ) added. From 36 choices of reacting atoms it relaxed 250 poses with the bonds half made, tried to climb from 28 of them to saddles, and drove the bonds from 20 other starts, and found 21 paths, repeats included. The choices were of these sorts: Ga goes to a bridging F of the same In atom; Ga goes to a bridging F that isn't bonded to that In atom. 7 of the lowest paths were then tried in DFT. The record gives one that runs downhill from the gas if there is one, and otherwise the lowest, preferring those without side reactions. Each saddle has a negative curvature in DFT, and was followed down on both sides. A lower path, or another reaction altogether, may exist. Any barrier between the gas and the path's start wasn't searched for in DFT. Where a path's products lie above its saddle, it was ranked mostly by their energy in the potential. The potential also searched for deeper bound states, from about 30 starts in which the ligand had already passed.", "zero_point_terms": "They are harmonic, from the vibrations of 14 atoms at and around the reacting bonds, with all the others held.", "warnings": "The optimiser's points go through the program's interface for dynamics, which can warn of a trajectory's energy whenever the search jumps to an unrelated structure. A real change of electronic state at a given structure shows against its single point, and is then listed as a doubt."}, "known_errors": ["This sort missed our check against the temperatures at which chlorosilanes begin to exchange Cl for F on fluoride powders, which tests only an order. Over 14 cases, the path's highest point over the free reagent in r²SCAN+rVV10 put 16 of 22 like pairs (73%) in the measured order, where the mark was 75% and chance gives 50%. No other reagent or sort of surface was tested. Si(CH₃)₄, which doesn't react, lay above SiCl₄ on 5 of the 5 fluorides that have both values, where the mark was 5 of 6. No single step's measured barrier was found.", "A search with twice the effort and another seed led DFT to a highest saddle or a product over 0.1 eV lower in 8 of 28 repeated cases (by up to 1.19 eV), and to another sort of outcome in 3. On bare oxides alone, it found a lower one in 4 of 7. A finer k-mesh changed 14 cases' energies by 0.003 eV on average (0.4% of their mean size), and by at most 0.01.", "Molecules and crystals passed our check of the changes between like cases, against measured or tabulated enthalpies, which include the vibrations that these energies lack. r²SCAN+rVV10's mean errors, with their shares of the enthalpies' mean size, were 0.17 eV (5%) for 19 sublimations of halides, 0.10 eV (9%) for 13 gaseous dimers and adducts, 0.31 eV (33%) for 9 gas reactions that each exchange two to four F for Cl (half of it from InF₃ alone) and 0.33 eV (35%) for 4 reactions that form gaseous acetylacetonates. In the first two groups its values mostly lie above the enthalpies. On r²SCAN+rVV10's structures the four shares were 4, 8, 50 and 52% in HSE06-D3(BJ); 11, 10, 39 and 46% in rev-vdW-DF2; 43, 42, 41 and 53% in RPBE; 4, 5, 35 and 24% in ωB97M-V.", "Energies are electronic ones, extrapolated to no smearing, with no zero-point, thermal or entropy terms and no spin–orbit coupling. They hold for this slab and coverage, and the slab's size wasn't varied for this case."], "reacting_bonds": {"site_and_mechanism": "Ga goes to a bridging F that isn't bonded to that In atom", "bonds_to_form": ["Cl129–In102", "Ga127–F125"], "bonds_to_break": ["Ga127–Cl129"]}, "outcome": "One saddle was found on the path. This path's largest rise is from the path's end to the products apart. Off this path, a larger rise is the leaving molecule's desorption (with any later settling of the surface), after the exchange, from the most strongly bound state that a separate search found.", "values": [{"quantity": "barrier", "definition": "The energy of the saddle less that of the adsorbed complex. The path itself starts 0.25 eV above the latter, and no barrier between those two was calculated.", "eV": {"HSE06-D3(BJ)": 1.22, "rev-vdW-DF2": 1.32, "RPBE": 1.54, "ωB97M-V": 1.28}, "zero_point_term_to_add_eV": {"r²SCAN+rVV10": 0.0}}, {"quantity": "saddle's energy from the gas", "definition": "The energy of the saddle less that of the reactants apart. It's negative where the saddle lies below the gas's level.", "eV": {"r²SCAN+rVV10": -0.91, "HSE06-D3(BJ)": -1.06, "rev-vdW-DF2": -0.39, "RPBE": 0.82, "ωB97M-V": -0.89}, "agreement": "The slab's 4 methods with dispersion agree on the sign, and span 0.67 eV, or 74% of r²SCAN+rVV10's value. RPBE, without dispersion, has the opposite sign to r²SCAN+rVV10.", "zero_point_term_to_add_eV": {"r²SCAN+rVV10": 0.05}}, {"quantity": "reverse barrier", "definition": "The energy of the saddle less that of the path's end.", "eV": {"r²SCAN+rVV10": 1.48, "HSE06-D3(BJ)": 1.45, "rev-vdW-DF2": 1.45, "RPBE": 1.55, "ωB97M-V": 1.49}, "agreement": "The slab's 4 methods with dispersion span 0.04 eV, or 3% of r²SCAN+rVV10's value.", "zero_point_term_to_add_eV": {"r²SCAN+rVV10": -0.01}}, {"quantity": "largest rise", "definition": "Each method's own largest rise from one state to a later one, between the reactants and the products, among the path's states that it calculated. In r²SCAN+rVV10 it's from the path's end to the products apart.", "eV": {"r²SCAN+rVV10": 2.35, "HSE06-D3(BJ)": 2.36, "rev-vdW-DF2": 1.82, "RPBE": 1.54, "ωB97M-V": 2.31}, "agreement": "The slab's 4 methods with dispersion span 0.54 eV, or 23% of r²SCAN+rVV10's value.", "zero_point_term_to_add_eV": {"r²SCAN+rVV10": -0.05}}, {"quantity": "adsorption energy", "definition": "The energy of the adsorbed complex less that of the reactants apart. It's negative where the gas binds. That state is a chemically bound adduct, with Ga127–F125 formed. Only places near the reacting sites were searched.", "eV": {"HSE06-D3(BJ)": -2.28, "rev-vdW-DF2": -1.72, "RPBE": -0.73, "ωB97M-V": -2.16}, "zero_point_term_to_add_eV": {"r²SCAN+rVV10": 0.05}}, {"quantity": "reaction energy", "definition": "The energy of the products apart less that of the reactants apart. It's negative where the step releases energy. The surface after was relaxed from this path's end, and may not be in its lowest form.", "eV": {"r²SCAN+rVV10": -0.04, "HSE06-D3(BJ)": -0.15, "rev-vdW-DF2": -0.02, "RPBE": 0.15, "ωB97M-V": -0.06}, "agreement": "The slab's 4 methods with dispersion agree on the sign, and span 0.13 eV. RPBE, without dispersion, has the opposite sign to r²SCAN+rVV10.", "zero_point_term_to_add_eV": {"r²SCAN+rVV10": 0.01}}, {"quantity": "reaction energy before anything leaves", "definition": "The energy of the path's end less that of the reactants apart.", "eV": {"r²SCAN+rVV10": -2.39, "HSE06-D3(BJ)": -2.51, "rev-vdW-DF2": -1.84, "RPBE": -0.74, "ωB97M-V": -2.37}, "agreement": "The slab's 4 methods with dispersion agree on the sign, and span 0.67 eV, or 28% of r²SCAN+rVV10's value. RPBE, without dispersion, has the same sign as r²SCAN+rVV10.", "zero_point_term_to_add_eV": {"r²SCAN+rVV10": 0.06}}, {"quantity": "desorption energy of what leaves", "definition": "The energy of the products apart less that of the path's end. It includes the surface's relaxation afterwards, and no barrier to it was searched for.", "eV": {"r²SCAN+rVV10": 2.35, "HSE06-D3(BJ)": 2.36, "rev-vdW-DF2": 1.82, "RPBE": 0.88, "ωB97M-V": 2.31}, "agreement": "The slab's 4 methods with dispersion agree on the sign, and span 0.54 eV, or 23% of r²SCAN+rVV10's value. RPBE, without dispersion, has the same sign as r²SCAN+rVV10.", "zero_point_term_to_add_eV": {"r²SCAN+rVV10": -0.05}}, {"quantity": "energy of the deepest bound state that a separate search found", "definition": "From the reactants apart. The potential proposed it, and DFT relaxed it. The way into it wasn't calculated. In it the exchange is done, and the molecule that is to leave is still adsorbed. It has the bonds In97–F122 2.21, In98–Cl130 2.75, In101–Cl128 2.91, In102–Cl128 2.62, In111–Cl128 2.60, F122–Ga127 1.82, F126–Ga127 1.82, Ga127–Cl129 2.10 and Ga127–Cl130 2.19 Å.", "eV": {"r²SCAN+rVV10": -2.55, "HSE06-D3(BJ)": -2.68, "rev-vdW-DF2": -1.98, "RPBE": -0.86, "ωB97M-V": -2.53}, "agreement": "The slab's 4 methods with dispersion agree on the sign, and span 0.70 eV, or 27% of r²SCAN+rVV10's value. RPBE, without dispersion, has the same sign as r²SCAN+rVV10."}, {"quantity": "rise from that state", "definition": "The energy of the leaving gas and the surface after the step, less that state's. It is the leaving molecule's desorption (with any later settling of the surface), after the exchange, from the most strongly bound state that a separate search found. It matters only if the molecule reaches that state. The other values count from the path's own states.", "eV": {"r²SCAN+rVV10": 2.51, "HSE06-D3(BJ)": 2.53, "rev-vdW-DF2": 1.95, "RPBE": 1.01, "ωB97M-V": 2.47}, "agreement": "The slab's 4 methods with dispersion span 0.58 eV, or 23% of r²SCAN+rVV10's value."}], "rate_constants": {"about": "log₁₀ of rates in s⁻¹ over one saddle at one site, by harmonic transition-state theory. Each takes its method's energies, and r²SCAN+rVV10's quantum vibrations of the atoms that the zero-point terms cover, with those under 50 cm⁻¹ raised to that. The spread is that of the methods with dispersion. It isn't the whole error, since tunnelling, other paths, anharmonic motion and the other atoms' entropy are left out. None is given where a barrier is too low for the theory, or from a molecule that the method binds by under 3kT. They haven't been checked against measurements, and aren't rates of growth or etching.", "tables": [{"of": "From the adsorbed complex over the saddle. The molecule can desorb instead, so this doesn't rank gases by how readily they react. The products lie above this saddle, so the whole step can be far slower.", "rates": [{"celsius": 150, "log10_per_second": {"r²SCAN+rVV10": -3.4, "HSE06-D3(BJ)": -2.6, "rev-vdW-DF2": -3.8, "RPBE": -6.4, "ωB97M-V": -3.3}, "spread_in_decades": 1.2}, {"celsius": 250, "log10_per_second": {"r²SCAN+rVV10": -0.4, "HSE06-D3(BJ)": 0.2, "rev-vdW-DF2": -0.8, "RPBE": -2.9, "ωB97M-V": -0.4}, "spread_in_decades": 1.0}, {"celsius": 350, "log10_per_second": {"r²SCAN+rVV10": 1.5, "HSE06-D3(BJ)": 2.1, "rev-vdW-DF2": 1.2, "RPBE": -0.5, "ωB97M-V": 1.6}, "spread_in_decades": 0.9}]}, {"of": "Backwards from the path's end over the saddle. The molecule can desorb instead, so this doesn't rank gases by how readily they react.", "rates": [{"celsius": 150, "log10_per_second": {"r²SCAN+rVV10": -5.4, "HSE06-D3(BJ)": -5.1, "rev-vdW-DF2": -5.0, "RPBE": -6.3, "ωB97M-V": -5.5}, "spread_in_decades": 0.5}, {"celsius": 250, "log10_per_second": {"r²SCAN+rVV10": -2.0, "HSE06-D3(BJ)": -1.8, "rev-vdW-DF2": -1.8, "RPBE": -2.8, "ωB97M-V": -2.1}, "spread_in_decades": 0.3}, {"celsius": 350, "log10_per_second": {"r²SCAN+rVV10": 0.2, "HSE06-D3(BJ)": 0.5, "rev-vdW-DF2": 0.5, "RPBE": -0.4, "ωB97M-V": 0.2}, "spread_in_decades": 0.3}]}]}, "notes": ["The bond Ga127–F125 is already made at the path's start, so the reagent is chemically bound there, and any barrier to that bond's forming is unknown."], "states": {"about": "All of these are r²SCAN+rVV10's, unless a key names another method. An atom's number is its place in the cell, and a bonded neighbour is any atom within about 1.3 times the sum of the covalent radii, which at a saddle can be a mere contact. Energies count from the surface before the step, with any arriving gas far away. An imaginary wavenumber is from DFT's curvature along a direction that the optimiser's model gave, so its size is a lower limit. A slab's gap and edges are those of the whole thin slab at its k-points, surface states and underside included, so they aren't the material's own. Those points omit Γ, so they can overstate even the slab's gap, and serve only to compare states. Where a molecule has no bound empty level, its LUMO is a state of its box. The dipole is the whole cell's, and is positive where its positive end is on top.", "in_order": [{"state": "the surface before the step", "is": "a minimum", "bonded_neighbours_Å": {"In102": "O85 2.11, O86 2.11, O84 2.11, F122 2.22, F123 2.22, F121 2.22", "F125": "In109 2.20, In105 2.27"}, "bader_charges_e": {"In102": 2.03, "F125": -0.79}, "gap_eV": {"r²SCAN+rVV10": 1.99, "HSE06-D3(BJ)": 2.96}, "band_edges_from_the_vacuum_eV": {"r²SCAN+rVV10": {"highest_filled": -7.25, "lowest_empty": -5.26}, "HSE06-D3(BJ)": {"highest_filled": -7.94, "lowest_empty": -4.98}}, "dipole_e_Å": 0.04}, {"state": "the arriving gas", "is": "a molecule of GaCl₃", "lengths_Å": {"Ga127–Cl129": 2.1}, "bonded_neighbours_Å": {"Ga127": "Cl130 2.10, Cl129 2.10, Cl128 2.10", "Cl129": "Ga127 2.10"}, "bader_charges_e": {"Ga127": 1.61, "Cl129": -0.54}, "homo_lumo_gap_eV": {"r²SCAN+rVV10": 5.66, "HSE06-D3(BJ)": 6.6}}, {"state": "the adsorbed complex", "is": "a minimum off the path, the lowest that was found with the gas whole, which may lie at another site", "lengths_Å": {"Ga127–Cl129": 2.21, "Ga127–F125": 1.84, "Cl129–In96": 2.74}, "bonded_neighbours_Å": {"In96": "O112 2.10, O95 2.11, O93 2.21, O73 2.23, O90 2.28, Cl129 2.74", "F125": "Ga127 1.84, In109 2.19", "Ga127": "F125 1.84, Cl130 2.10, Cl128 2.18, Cl129 2.21", "Cl129": "Ga127 2.21, In96 2.74"}, "bader_charges_e": {"In96": 1.92, "F125": -0.78, "Ga127": 1.77, "Cl129": -0.6, "sum over the atoms from the gas": 0.04}, "gap_eV": {"r²SCAN+rVV10": 2.02, "HSE06-D3(BJ)": 2.98}, "dipole_e_Å": -0.16, "other_bonds_since_the_reactants": "In96–Cl129 and In105–Cl128 formed, and In105–F125 parted"}, {"state": "the path's start", "is": "a minimum", "energy_eV": -1.95, "lengths_Å": {"Cl129–In102": 4.96, "Ga127–F125": 1.87, "Ga127–Cl129": 2.13}, "other_bonds_since_the_reactants": "In96–Cl130 formed, and In105–F125 parted"}, {"state": "the saddle", "is": "a saddle", "energy_eV": -0.91, "lengths_Å": {"Cl129–In102": 4.11, "Ga127–F125": 1.93, "Ga127–Cl129": 2.37}, "angles_deg": {"Ga127–Cl129–In102": 114, "Cl129–Ga127–F125": 134}, "imaginary_wavenumber_per_cm": 31, "bonded_neighbours_Å": {"In102": "O85 2.05, O86 2.07, O84 2.08, F122 2.17, F123 2.17", "F125": "Ga127 1.93, In105 2.22", "Ga127": "F121 1.91, F125 1.93, Cl128 2.12, Cl130 2.32, Cl129 2.37", "Cl129": "Ga127 2.37, In100 2.64"}, "bader_charges_e": {"In102": 1.96, "F125": -0.79, "Ga127": 1.84, "Cl129": -0.61}, "gap_eV": {"r²SCAN+rVV10": 1.91, "HSE06-D3(BJ)": 2.9}, "dipole_e_Å": -0.53, "other_bonds_since_the_reactants": "In96–Cl130, In100–Cl129 and F121–Ga127 formed, and In100–F121, In102–F121 and In109–F125 parted"}, {"state": "the path's end", "is": "a minimum", "energy_eV": -2.39, "lengths_Å": {"Cl129–In102": 2.52, "Ga127–F125": 1.8, "Ga127–Cl129": 4.4}, "bonded_neighbours_Å": {"In102": "O85 2.08, O84 2.12, O86 2.12, F122 2.23, F123 2.26, Cl129 2.52", "F125": "Ga127 1.80, In105 2.22", "Ga127": "F125 1.80, F121 1.82, Cl128 2.09, Cl130 2.19", "Cl129": "In102 2.52, In109 2.72, In100 2.83"}, "bader_charges_e": {"In102": 1.96, "F125": -0.75, "Ga127": 1.88, "Cl129": -0.61}, "gap_eV": {"r²SCAN+rVV10": 2.03, "HSE06-D3(BJ)": 2.99}, "dipole_e_Å": -0.11, "other_bonds_since_the_reactants": "In96–Cl130, In100–Cl129, In109–Cl129 and F121–Ga127 formed, and In100–F121, In102–F121 and In109–F125 parted"}, {"state": "the surface after the step", "is": "a minimum", "lengths_Å": {"Cl129–In102": 2.62}, "bonded_neighbours_Å": {"In102": "O85 2.09, O84 2.11, O86 2.11, F123 2.23, F122 2.23, Cl129 2.62", "Cl129": "In102 2.62, In109 2.64, In100 2.84"}, "bader_charges_e": {"In102": 1.97, "Cl129": -0.62}, "gap_eV": {"r²SCAN+rVV10": 2.01, "HSE06-D3(BJ)": 2.97}, "band_edges_from_the_vacuum_eV": {"r²SCAN+rVV10": {"highest_filled": -7.27, "lowest_empty": -5.26}, "HSE06-D3(BJ)": {"highest_filled": -7.96, "lowest_empty": -4.98}}, "dipole_e_Å": 0.03, "other_bonds_since_the_reactants": "In100–Cl129, In105–F121 and In109–Cl129 formed, and In100–F121 and In102–F121 parted"}, {"state": "the leaving gas", "is": "a molecule of GaCl₂F", "lengths_Å": {"Ga127–F125": 1.73}, "bonded_neighbours_Å": {"F125": "Ga127 1.73", "Ga127": "F125 1.73, Cl130 2.09, Cl128 2.09"}, "bader_charges_e": {"F125": -0.7, "Ga127": 1.76}, "homo_lumo_gap_eV": {"r²SCAN+rVV10": 5.87, "HSE06-D3(BJ)": 6.82}}]}, "structures": {"about": "Positions in Å of the reacting groups and the atoms that hold them, with the vacuum along +z. The minima and saddles are r²SCAN+rVV10's. The slab is periodic in its plane, so two bonded atoms may be printed a cell apart.", "the path's start": "O84 15.99 0.91 12.25; O85 14.35 -1.94 12.27; O86 12.64 0.95 12.31; In96 13.99 6.06 13.05; In100 12.61 3.06 13.14; In102 14.32 -0.04 13.14; In105 17.98 6.18 13.20; In109 16.19 2.79 13.37; F121 14.44 1.75 14.30; F122 12.66 -0.96 14.30; F123 15.94 -1.02 14.30; F125 16.05 4.07 15.15; Ga127 14.89 4.68 16.48; Cl128 16.04 4.86 18.24; Cl129 13.12 3.49 16.41; Cl130 14.47 6.71 15.60", "the saddle": "O84 15.93 0.90 12.35; O85 14.35 -2.02 12.24; O86 12.72 0.98 12.39; In96 13.97 6.07 13.08; In100 12.57 3.09 13.16; In102 14.30 -0.16 13.09; In105 17.89 6.14 13.31; In109 16.33 2.80 13.28; F121 16.20 2.80 15.37; F122 12.69 -0.97 14.31; F123 15.84 -1.06 14.34; F125 16.71 5.17 14.93; Ga127 15.36 4.37 16.04; Cl128 15.86 4.41 18.10; Cl129 13.48 2.97 15.63; Cl130 14.20 6.34 15.64", "the path's end": "O84 15.96 0.93 12.29; O85 14.35 -1.94 12.26; O86 12.65 0.95 12.29; In96 14.00 6.05 13.04; In100 12.57 3.06 13.09; In102 14.30 -0.07 13.16; In105 18.00 6.20 13.29; In109 16.21 2.81 13.39; F121 15.94 4.06 15.20; F122 12.62 -1.01 14.28; F123 15.97 -1.05 14.30; F125 17.51 6.15 15.46; Ga127 16.04 5.51 16.29; Cl128 16.26 5.07 18.33; Cl129 14.26 1.72 14.93; Cl130 14.35 6.77 15.70", "the deeper bound state": "O84 15.99 1.00 12.27; O85 14.31 -1.91 12.32; O86 12.74 0.97 12.26; In97 9.25 -3.31 13.04; In98 5.39 -2.73 13.03; In101 12.55 -3.06 13.08; In102 14.39 0.02 13.18; In105 17.83 6.05 13.30; In109 16.22 2.96 13.45; In111 10.98 0.26 13.27; F121 14.40 1.95 14.31; F122 9.11 -2.87 15.19; F123 15.99 -0.96 14.32; F125 16.52 4.77 14.64; F126 7.84 -0.48 15.28; Ga127 7.77 -2.08 16.13; Cl128 12.64 -0.83 14.95; Cl129 8.19 -1.85 18.18; Cl130 6.02 -3.31 15.65"}, "run_times": ["search for a molecule's low forms with the learned potential OrbMol-v2, 2 runs (4 atoms): 10 to 20 s each on 8 vCPUs (AMD EPYC, Intel Xeon).", "search for the step's paths with the learned potential PET-MAD and D3(BJ) (130 atoms): 9,417 s on 16 vCPUs (AMD EPYC).", "r²SCAN+rVV10 relaxation, with the learned potential PET-MAD choosing the steps, 9 runs (126 to 130 atoms): 103 to 570 s each on 16 vCPUs (AMD EPYC, Intel Xeon).", "r²SCAN+rVV10 single point, with a search for lower electronic states, 12 runs (126 to 130 atoms): 194 to 809 s each on 16 vCPUs (AMD EPYC, AMD EPYC 9755, Intel Xeon, Intel Xeon 6975P-C).", "r²SCAN+rVV10 relaxation of a molecule in the DFT code, with the learned potential PET-MAD choosing the steps, 3 runs (4 atoms): 35 to 59 s each on 8 vCPUs (AMD EPYC, Intel Xeon).", "r²SCAN+rVV10 single point of a molecule in the DFT code, with a search for lower electronic states, 5 runs (4 atoms): 28 to 58 s each on 8 vCPUs (AMD EPYC, AMD EPYC 9755, Intel Xeon).", "r²SCAN+rVV10 search for saddles and their ends in the DFT code, with the learned potential PET-MAD choosing the steps (130 atoms): 2,905 s on 16 vCPUs (AMD EPYC).", "rev-vdW-DF2 single point of a molecule in the DFT code, with a search for lower electronic states, 4 runs (4 atoms): 14 to 26 s each on 8 vCPUs (AMD EPYC, Intel Xeon).", "RPBE single point of a molecule in the DFT code, with a search for lower electronic states, 4 runs (4 atoms): 8 to 14 s each on 8 vCPUs (AMD EPYC, Intel Xeon).", "HSE06-D3(BJ) single point of a molecule in the DFT code, with a search for lower electronic states, 4 runs (4 atoms): 16 to 34 s each on 8 vCPUs (AMD EPYC).", "ωB97M-V single point of a molecule in the DFT code, with a search for lower electronic states, 4 runs (4 atoms): 53 to 89 s each on 8 vCPUs (AMD EPYC, Intel Xeon, Intel Xeon 6975P-C).", "rev-vdW-DF2 single point, with a search for lower electronic states, 4 runs (126 to 130 atoms): 131 to 284 s each on 16 vCPUs (AMD EPYC, Intel Xeon 6975P-C).", "RPBE single point, with a search for lower electronic states, 4 runs (126 to 130 atoms): 143 to 242 s each on 16 vCPUs (AMD EPYC).", "HSE06-D3(BJ) single point, with a search for lower electronic states, 2 runs (126 atoms): 31 to 32 s each on one H200.", "ωB97M-V single point, with a search for lower electronic states, 3 runs (126 atoms): 95 to 102 s each on one H200.", "rev-vdW-DF2 single points on 4 structures in the DFT code, with a search for lower electronic states (130 atoms): 618 s on 16 vCPUs (AMD EPYC).", "RPBE single points on 4 structures in the DFT code, with a search for lower electronic states (130 atoms): 1,007 s on 16 vCPUs (Intel Xeon).", "HSE06-D3(BJ) single points on 4 structures in the DFT code, with a search for lower electronic states (130 atoms): 149 s on one H100.", "ωB97M-V single points on 4 structures in the DFT code, with a search for lower electronic states (130 atoms): 428 s on one H100.", "r²SCAN+rVV10 force constants by finite differences in the DFT code, 5 runs (126 to 130 atoms): 1,803 to 2,559 s each on 16 vCPUs (AMD EPYC, Intel Xeon).", "r²SCAN+rVV10 force constants by finite differences in the DFT code, 2 runs (4 atoms): 115 to 165 s each on 8 vCPUs (AMD EPYC, Intel Xeon 6975P-C).", "search for bound states with the learned potential PET-MAD and D3(BJ) (130 atoms): 345 s on 16 vCPUs (AMD EPYC).", "HSE06-D3(BJ) single point, with a search for lower electronic states, 2 runs (126 to 130 atoms): 37 to 40 s each on one H100.", "ωB97M-V single point, with a search for lower electronic states (130 atoms): 108 s on one H100.", "search for low forms with the learned potential PET-MAD and D3(BJ) (126 atoms): 1,019 s on 16 vCPUs (AMD EPYC).", "r²SCAN+rVV10 relaxation of a molecule in the DFT code, with the learned potential OrbMol-v2 choosing the steps, 2 runs (4 atoms): 14 to 19 s each on 16 vCPUs (AMD EPYC)."]}